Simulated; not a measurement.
{"formula": "GdMn3V4O12", "space_group": "R-3", "property": "a calculation that gave no result", "of": {"calculation": "magnetocrystalline anisotropy", "settings": {"functional": "r2SCAN", "self-consistent": true}}, "method": {"name": "magnetocrystalline anisotropy, for the crystal as relaxed in r²SCAN+U (U = 1.7 eV on Mn and 1 eV on V)", "program": "dft"}, "notes": ["The remaining notes are on the crystal's structure and ground state.", "The crystal's structure is within 0.1 Å of space group Im-3.", "In our tests on oxides, the gap in r²SCAN with a U missed measured ones by 0.5 eV on average, and was about as often too wide as too narrow.", "r²SCAN+U can choose the wrong magnetic order, or give one to a crystal that really has none.", "With a U, an order of the d orbitals can distort a crystal far more than it really does."], "structure": {"cell": {"a": 10.535, "c": 6.441}, "sites": [["Gd", "3a", 0, 0, 0], ["Mn", "9e", 0.5, 0, 0], ["V", "3b", 0, 0, 0.5], ["V", "9d", 0.5, 0, 0.5], ["O", "18f", 0.0158, 0.1588, 0.6824], ["O", "18f", 0.0442, 0.2627, 0.0828]], "relaxed_in": "r²SCAN+U (U = 1.7 eV on Mn and 1 eV on V)", "starting_structure": "a calculated one from the Open Quantum Materials Database"}, "ground_state": {"method": "r²SCAN+U", "program": "dft", "energy_above_hull_meV_per_atom": 40, "magnetic_order": "ferromagnetic"}, "notes_on_the_results": {"notes": ["No orbital moments are given, since the spins' response to spin–orbit coupling comes out unstable. By its cubic symmetry the crystal has no anisotropy of second order. An unstable response may be the method's fault, or the calculated collinear order may be no minimum.", "The remaining notes are on the crystal's structure and ground state.", "The crystal's relaxation began in space group Im-3 with 20 atoms in the primitive cell, and didn't keep that symmetry."]}, "run_times": {"this_calculation": ["r²SCAN single point with force-theorem magnetic anisotropy, stopped by an error, 3 runs (20 atoms, 80 k-points, spin-polarised): 60 s to 2.6 min each on 16 vCPUs (AMD EPYC), summing to 4.6 min."]}}